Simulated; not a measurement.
{"series": "Core levels of the products of the adsorption of compounds of Hf on hydroxylated β-Ga₂O₃(010), with 5.8 terminal OH and 5.8 bridging OH per nm²", "what_changes": "the ligands", "about": "These values are gathered from the members' own records, and the series may have further members that aren't given here. A pair of members is compared in the methods that have both. The methods disagree on it if two put it in opposite orders, each by more than any stated margin, and it's otherwise too close to tell if one is within that margin. Signs are counted likewise. A percentage is null where the mean size is within the margin. Agreement between methods doesn't show that they're right.", "quantities": [{"quantity": "Hf 4f7/2 binding energy from the clean face's vacuum level, in eV", "methods_and_checks": ["Plane-wave PAW DFT in VASP 6.6.1, as the difference of total energies with and without a core hole, corrected on a surface for the hole's periodic images. Each functional takes the same structure, which r²SCAN+rVV10 in our DFT code relaxed, mostly from a learned potential's proposal. Each element's binding energies are tied to one measured line, so the functionals' agreement on their size shows little, and it's their changes between members that test them. The runs have a frozen core, and on our test molecules r²SCAN's 2p shifts of Al, Si, P and S were on average 6 to 7% larger than all-electron PySCF's, by up to 0.6 eV, and some metals' were off by as large a share or more. A small shift whose initial- and final-state parts nearly cancel can be off by a larger one. A member with unlike atoms of an element gives the sort that its note names. Unless the quantity names an element, that atom can be of another element from one member to the next, as the one that binds comes first. Outside metals each face has its own zero, its vacuum level, so a change of binding energy between faces includes that of their potentials, and spectra wouldn't show it as it stands. Members can differ in their site and coverage, and their own records have the known errors."], "members": [{"member": "Hf(NMe2)4", "note": "4f7/2 of Hf in C8H26HfN4, bonded to 4 N, and to 2 O of the surface; its sort is unchecked against measurements", "r²SCAN": 21.45, "HSE06": 21.52, "PBEsol": 21.01}, {"member": "HfCp(NMe2)3", "note": "4f7/2 of Hf in C11H25HfN3, bonded to 3 N and 5 C, and to O of the surface; its sort is unchecked against measurements", "r²SCAN": 21.17, "HSE06": 21.15, "PBEsol": 20.81}], "agreement": {"margin": 0.1, "all methods": {"on_each_member's_sign": {"agree": 2, "disagree": 0}, "on_each_pair's_order": {"agree": 1, "disagree": 0}}, "HSE06 against r²SCAN": {"on_each_member's_sign": {"agree": 2, "disagree": 0}, "on_each_pair's_order": {"agree": 1, "disagree": 0}, "mean_difference": 0.025, "mean_absolute_difference_as_percent_of_the_mean_size": 0.2, "mean_absolute_difference_in_changes_between_members_as_percent_of_their_mean_size": 32.1}, "PBEsol against r²SCAN": {"on_each_member's_sign": {"agree": 2, "disagree": 0}, "on_each_pair's_order": {"agree": 1, "disagree": 0}, "mean_difference": -0.4, "mean_absolute_difference_as_percent_of_the_mean_size": 1.9, "mean_absolute_difference_in_changes_between_members_as_percent_of_their_mean_size": 28.6}}}, {"quantity": "shift of the named atom's line from the free molecule's, in eV", "methods_and_checks": ["Plane-wave PAW DFT in VASP 6.6.1, as the difference of total energies with and without a core hole, corrected on a surface for the hole's periodic images. Each functional takes the same structure, which r²SCAN+rVV10 in our DFT code relaxed, mostly from a learned potential's proposal. Each element's binding energies are tied to one measured line, so the functionals' agreement on their size shows little, and it's their changes between members that test them. The runs have a frozen core, and on our test molecules r²SCAN's 2p shifts of Al, Si, P and S were on average 6 to 7% larger than all-electron PySCF's, by up to 0.6 eV, and some metals' were off by as large a share or more. A small shift whose initial- and final-state parts nearly cancel can be off by a larger one. A member with unlike atoms of an element gives the sort that its note names. Unless the quantity names an element, that atom can be of another element from one member to the next, as the one that binds comes first. Outside metals each face has its own zero, its vacuum level, so a change of binding energy between faces includes that of their potentials, and spectra wouldn't show it as it stands. Members can differ in their site and coverage, and their own records have the known errors."], "members": [{"member": "Hf(NMe2)4", "note": "4f7/2 of Hf in C8H26HfN4, bonded to 4 N, and to 2 O of the surface; counted from free Hf(NMe2)4's Hf bonded to 4 N; its sort is unchecked against measurements", "r²SCAN": 1.25, "HSE06": 1.33, "PBEsol": 1.09}, {"member": "HfCp(NMe2)3", "note": "4f7/2 of Hf in C11H25HfN3, bonded to 3 N and 5 C, and to O of the surface; counted from free HfCp(NMe2)3's Hf bonded to 3 N and 5 C; its sort is unchecked against measurements", "r²SCAN": 0.73, "HSE06": 0.77, "PBEsol": 0.64}], "agreement": {"margin": 0.1, "all methods": {"on_each_member's_sign": {"agree": 2, "disagree": 0}, "on_each_pair's_order": {"agree": 1, "disagree": 0}}, "HSE06 against r²SCAN": {"on_each_member's_sign": {"agree": 2, "disagree": 0}, "on_each_pair's_order": {"agree": 1, "disagree": 0}, "mean_difference": 0.06, "mean_absolute_difference_as_percent_of_the_mean_size": 6.1, "mean_absolute_difference_in_changes_between_members_as_percent_of_their_mean_size": 7.7}, "PBEsol against r²SCAN": {"on_each_member's_sign": {"agree": 2, "disagree": 0}, "on_each_pair's_order": {"agree": 1, "disagree": 0}, "mean_difference": -0.125, "mean_absolute_difference_as_percent_of_the_mean_size": 12.6, "mean_absolute_difference_in_changes_between_members_as_percent_of_their_mean_size": 13.5}}}, {"quantity": "N 1s binding energy from the clean face's vacuum level, in eV", "methods_and_checks": ["Plane-wave PAW DFT in VASP 6.6.1, as the difference of total energies with and without a core hole, corrected on a surface for the hole's periodic images. Each functional takes the same structure, which r²SCAN+rVV10 in our DFT code relaxed, mostly from a learned potential's proposal. Each element's binding energies are tied to one measured line, so the functionals' agreement on their size shows little, and it's their changes between members that test them. The runs have a frozen core, and on our test molecules r²SCAN's 2p shifts of Al, Si, P and S were on average 6 to 7% larger than all-electron PySCF's, by up to 0.6 eV, and some metals' were off by as large a share or more. A small shift whose initial- and final-state parts nearly cancel can be off by a larger one. A member with unlike atoms of an element gives the sort that its note names. Unless the quantity names an element, that atom can be of another element from one member to the next, as the one that binds comes first. Outside metals each face has its own zero, its vacuum level, so a change of binding energy between faces includes that of their potentials, and spectra wouldn't show it as it stands. Members can differ in their site and coverage, and their own records have the known errors."], "members": [{"member": "Hf(NMe2)4", "note": "1s of N in C8H26HfN4, bonded to H, 2 C and Hf; its sort is unchecked against measurements", "r²SCAN": 404.69, "HSE06": 404.83, "PBEsol": 404.67}, {"member": "HfCp(NMe2)3", "note": "1s of N in C11H25HfN3, bonded to H, 2 C and Hf; the mean of 1 at 404.93 and 1 at 405.64 in r²SCAN; its sort is unchecked against measurements", "r²SCAN": 405.29, "HSE06": 405.39, "PBEsol": 405.28}], "agreement": {"margin": 0.1, "all methods": {"on_each_member's_sign": {"agree": 2, "disagree": 0}, "on_each_pair's_order": {"agree": 1, "disagree": 0}}, "HSE06 against r²SCAN": {"on_each_member's_sign": {"agree": 2, "disagree": 0}, "on_each_pair's_order": {"agree": 1, "disagree": 0}, "mean_difference": 0.12, "mean_absolute_difference_as_percent_of_the_mean_size": 0.0, "mean_absolute_difference_in_changes_between_members_as_percent_of_their_mean_size": 6.7}, "PBEsol against r²SCAN": {"on_each_member's_sign": {"agree": 2, "disagree": 0}, "on_each_pair's_order": {"agree": 1, "disagree": 0}, "mean_difference": -0.015, "mean_absolute_difference_as_percent_of_the_mean_size": 0.0, "mean_absolute_difference_in_changes_between_members_as_percent_of_their_mean_size": 1.7}}}, {"quantity": "C 1s binding energy from the clean face's vacuum level, in eV", "methods_and_checks": ["Plane-wave PAW DFT in VASP 6.6.1, as the difference of total energies with and without a core hole, corrected on a surface for the hole's periodic images. Each functional takes the same structure, which r²SCAN+rVV10 in our DFT code relaxed, mostly from a learned potential's proposal. Each element's binding energies are tied to one measured line, so the functionals' agreement on their size shows little, and it's their changes between members that test them. The runs have a frozen core, and on our test molecules r²SCAN's 2p shifts of Al, Si, P and S were on average 6 to 7% larger than all-electron PySCF's, by up to 0.6 eV, and some metals' were off by as large a share or more. A small shift whose initial- and final-state parts nearly cancel can be off by a larger one. A member with unlike atoms of an element gives the sort that its note names. Unless the quantity names an element, that atom can be of another element from one member to the next, as the one that binds comes first. Outside metals each face has its own zero, its vacuum level, so a change of binding energy between faces includes that of their potentials, and spectra wouldn't show it as it stands. Members can differ in their site and coverage, and their own records have the known errors."], "members": [{"member": "Hf(NMe2)4", "note": "1s of C in C8H26HfN4, bonded to 3 H and N; its sort is unchecked against measurements", "r²SCAN": 290.82, "HSE06": 290.88, "PBEsol": 290.76}, {"member": "HfCp(NMe2)3", "note": "1s of C in C11H25HfN3, bonded to 3 H and N; the mean of 5 at 290.95 and 1 at 291.72 in r²SCAN; its sort is unchecked against measurements", "r²SCAN": 291.08, "HSE06": 291.13, "PBEsol": 291.0}], "agreement": {"margin": 0.1, "all methods": {"on_each_member's_sign": {"agree": 2, "disagree": 0}, "on_each_pair's_order": {"agree": 1, "disagree": 0}}, "HSE06 against r²SCAN": {"on_each_member's_sign": {"agree": 2, "disagree": 0}, "on_each_pair's_order": {"agree": 1, "disagree": 0}, "mean_difference": 0.055, "mean_absolute_difference_as_percent_of_the_mean_size": 0.0, "mean_absolute_difference_in_changes_between_members_as_percent_of_their_mean_size": 3.8}, "PBEsol against r²SCAN": {"on_each_member's_sign": {"agree": 2, "disagree": 0}, "on_each_pair's_order": {"agree": 1, "disagree": 0}, "mean_difference": -0.07, "mean_absolute_difference_as_percent_of_the_mean_size": 0.0, "mean_absolute_difference_in_changes_between_members_as_percent_of_their_mean_size": 7.7}}}, {"quantity": "shift from the substrate's own line, of a surface atom that the species has changed, in eV", "methods_and_checks": ["Plane-wave PAW DFT in VASP 6.6.1, as the difference of total energies with and without a core hole, corrected on a surface for the hole's periodic images. Each functional takes the same structure, which r²SCAN+rVV10 in our DFT code relaxed, mostly from a learned potential's proposal. Each element's binding energies are tied to one measured line, so the functionals' agreement on their size shows little, and it's their changes between members that test them. The runs have a frozen core, and on our test molecules r²SCAN's 2p shifts of Al, Si, P and S were on average 6 to 7% larger than all-electron PySCF's, by up to 0.6 eV, and some metals' were off by as large a share or more. A small shift whose initial- and final-state parts nearly cancel can be off by a larger one. A member with unlike atoms of an element gives the sort that its note names. Unless the quantity names an element, that atom can be of another element from one member to the next, as the one that binds comes first. Outside metals each face has its own zero, its vacuum level, so a change of binding energy between faces includes that of their potentials, and spectra wouldn't show it as it stands. Members can differ in their site and coverage, and their own records have the known errors."], "members": [{"member": "Hf(NMe2)4", "note": "1s of surface O bonded to H and Ga, and to Hf of the species; its sort is unchecked against measurements", "r²SCAN": 1.28, "HSE06": 1.28, "PBEsol": 1.17}, {"member": "HfCp(NMe2)3", "note": "1s of surface O bonded to Ga, and to Hf of the species; its sort is unchecked against measurements", "r²SCAN": -0.67, "HSE06": -0.72, "PBEsol": -0.61}], "agreement": {"margin": 0.1, "all methods": {"on_each_member's_sign": {"agree": 2, "disagree": 0}, "on_each_pair's_order": {"agree": 1, "disagree": 0}}, "HSE06 against r²SCAN": {"on_each_member's_sign": {"agree": 2, "disagree": 0}, "on_each_pair's_order": {"agree": 1, "disagree": 0}, "mean_difference": -0.025, "mean_absolute_difference_as_percent_of_the_mean_size": 2.6, "mean_absolute_difference_in_changes_between_members_as_percent_of_their_mean_size": 2.6}, "PBEsol against r²SCAN": {"on_each_member's_sign": {"agree": 2, "disagree": 0}, "on_each_pair's_order": {"agree": 1, "disagree": 0}, "mean_difference": -0.025, "mean_absolute_difference_as_percent_of_the_mean_size": 8.7, "mean_absolute_difference_in_changes_between_members_as_percent_of_their_mean_size": 8.7}}}]}